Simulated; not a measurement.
{"formula": "Li2TlReCl8", "space_group": "P-1", "property": "effective masses", "method": {"name": "r²SCAN+rVV10 without spin–orbit coupling or phonons, as the bare bands' conductivity masses, averaged over each edge's carriers at 300 K", "program": "The DFT code and BoltzTraP2 26.3.1", "known_error": "We have no test on magnets, whose masses depend strongly on the functional."}, "notes": ["A carrier's mass is the harmonic mean over directions.", "The distance to the next band is the least at one k-point, among the states within 0.1 eV of the edge.", "A density-of-states mass is that of one band with both spins which would hold as many carriers.", "Spin–orbit coupling on its heavy atoms can change the masses markedly.", "The moments are held in their order, which a real crystal may have lost at 300 K. Another order, even of nearly the same energy, can halve or double a heavy mass.", "Values are capped at 50 mₑ. A heavier mass is only rough, and the interpolation's noise can make it far too light.", "Coordinates of k are in the reciprocal axes of the conventional cell.", "The remaining notes are on the crystal's structure and ground state.", "Without a U, the gap in r²SCAN+rVV10 of a compound with moments on an open d shell can be several times too narrow.", "The magnetic orders were compared without spin–orbit coupling, which is strong on Re, and can change which is lowest.", "r²SCAN+rVV10 can choose the wrong magnetic order, or give one to a crystal that really has none."], "caution": "Some of these results are doubtful; see the notes after them.", "values": {"electron_mass_mₑ": 1.4, "electron_masses_by_direction_mₑ": {"at 2° from c": 0.52, "at 18° from [1−10]": 7.2, "at 16° from [110]": "over 50"}, "electron_density_of_states_mass_mₑ": 3.1, "effective_density_of_conduction_states_at_300_K_per_cm3": 1.4e+20, "conduction_bottom_at": "near k = (0.29, 0.35, 0.5)", "distance_to_the_next_conduction_band_of_its_spin_eV": 2.23, "distance_to_the_conduction_bottom_of_the_other_spin_eV": 0.74, "hole_mass_mₑ": 0.66, "hole_masses_by_direction_mₑ": {"along c": 0.23, "at 17° from [1−10]": 6.3, "at 19° from [110]": "over 50"}, "hole_density_of_states_mass_mₑ": 1.9, "effective_density_of_valence_states_at_300_K_per_cm3": 6.5e+19, "valence_top_at": "zone-boundary point k = (0.5, 0, −0.5)", "distance_to_the_next_valence_band_of_its_spin_eV": 1.37, "distance_to_the_valence_top_of_the_other_spin_eV": 0.21}, "structure": {"cell": {"a": 6.209, "b": 6.256, "c": 8.06, "alpha": 68.93, "beta": 88.89, "gamma": 79.22}, "sites": [["Li", "2i", 0.4697, 0.3206, 0.192], ["Tl", "1a", 0, 0, 0], ["Re", "1b", 0, 0, 0.5], ["Cl", "2i", 0.0842, 0.2638, 0.2227], ["Cl", "2i", 0.1288, 0.2127, 0.6492], ["Cl", "2i", 0.35, 0.7667, 0.5276], ["Cl", "2i", 0.4205, 0.7292, 0.0725]], "relaxed_in": "r²SCAN+rVV10", "starting_structure": "a calculated one from the Alexandria database"}, "ground_state": {"method": "r²SCAN+rVV10", "program": "dft", "energy_above_hull_meV_per_atom": 69, "magnetic_order": "ferromagnetic", "kind_of_order_is_decided_in_this_method": false}, "notes_on_the_results": {"notes": ["Electrons, whose edge lies at a point near k = (0.29, 0.35, 0.5): 0.52 mₑ at 2° from c, 7.19 at 18° from [1−10] and 52 at 16° from [110], with a harmonic mean of 1.44. Their density-of-states mass, that of one band with both spins which would hold as many carriers as all their valleys do, is 3.12 mₑ. At the edge's own wavevector, the next band of its spin lies 2.50 eV higher. Among the states within 0.1 eV of the edge, that vertical distance falls to about 2.23 eV. The other spin's edge lies about 0.74 eV higher.", "Holes, whose edge lies at the zone-boundary point k = (0.5, 0, −0.5): 0.23 mₑ along c, 6.29 at 17° from [1−10] and 58 at 19° from [110], with a harmonic mean of 0.66. Their density-of-states mass, that of one band with both spins which would hold as many carriers as all their valleys do, is 1.88 mₑ. At the edge's own wavevector, the next band of its spin lies 1.50 eV lower. Among the states within 0.1 eV of the edge, that vertical distance falls to about 1.37 eV. The other spin's edge lies about 0.21 eV lower.", "The gap of these bands, 0.25 eV, is well under HSE06's, 0.77, so a light band's mass is probably too light.", "The remaining notes are on the crystal's structure and ground state.", "The magnetic order is undecided, since the lowest states are too close to rank with confidence."]}, "run_times": {"this_property": ["r²SCAN+rVV10 single point with band energies, 6 runs (12 atoms, 192 k-points, spin-polarised): from 21 s to 45 s (both of those: bands at 320 k-points) on 16 vCPUs, summing to 3.2 min.", "BoltzTraP2, band interpolation and Boltzmann transport (12 atoms, 3 bands, 643 irreducible k-points): 8 s on 4 vCPUs (Intel Xeon).", "Together these used 52 vCPU-minutes."]}}